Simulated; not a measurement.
{"formula": "Rh2PtSb", "space_group": "Immm", "property": "electric field gradients and quadrupole couplings", "method": {"name": "r²SCAN", "program": "dft", "known_error": "These runs use's own PAW data, which differ from the ground state's."}, "notes": ["The gradients are for atoms at rest. Vzz is the tensor's principal value of largest size. A coupling is the size of eQVzz/h, for the isotope's tabulated quadrupole moment Q (Stone, IAEA, INDC(NDS)-0833, 2021).", "Spin–orbit coupling is left out, which can move the gradients at and beside Pt and Sb. In our tests it moved some heavy elements' by next to nothing, and Bi's in Bi₂Se₃ by over half.", "We haven't compared a gradient at Pt with measurement, so the known error doesn't cover it."], "caution": "Some of these results are doubtful; see the notes after them.", "values": {"sites": {"Rh": {"Vzz_1e21_V_per_m2": 1.17, "asymmetry": 0.22}, "Pt": {"Vzz_1e21_V_per_m2": -8.45, "asymmetry": 0.21, "Vzz_axis": "along c"}, "Sb": {"Vzz_1e21_V_per_m2": 13.5, "asymmetry": 0.34, "isotope": "121Sb", "quadrupole_coupling_size_MHz": 177, "highest_NQR_line_MHz": 51.9}}}, "structure": {"cell": {"a": 4.009, "b": 4.2, "c": 7.438}, "sites": [["Rh", "4i", 0, 0, 0.2601], ["Pt", "2b", 0, 0.5, 0.5], ["Sb", "2d", 0.5, 0, 0.5]], "relaxed_in": "r²SCAN", "starting_structure": "a calculated one from the Alexandria database"}, "ground_state": {"method": "r²SCAN", "program": "dft", "energy_above_hull_meV_per_atom": 89, "magnetic_order": "none"}, "notes_on_the_results": {"notes": ["By Löwdin's projections in the DFT code, Pt's d orbitals hold 9.07 electrons, and dxy + dx²−y² − (dxz + dyz)/2 − dz² is +0.01, with z along the axis of Vzz. These counts move charge from anions to cations, so they compare only between sites with like neighbours, and to about 0.03 electron. A positive imbalance makes Vzz more positive, but uneven p orbitals, which aren't counted, often outweigh it.", "The gradient at Pt is what is left of large parts that cancel.", "At Rh and Sb, a coarser mesh of k-points may change the gradient by up to a quarter, or by 0.04 × 10²¹ V/m² where it is small.", "The remaining notes are on the crystal's structure and ground state.", "Another structure of this formula, one from Alexandria in space group P4/mmm, lies 75 meV per atom below the crystal."]}, "run_times": {"this_property": ["r²SCAN single point with electric field gradients (4 atoms, 16,384 k-points): 21 s on 16 vCPUs (Intel Xeon).", "r²SCAN single point with electric field gradients on a coarser k-mesh as a check (4 atoms, 6,400 k-points): 1.8 min on 4 vCPUs (Intel Xeon).", "r²SCAN single point (4 atoms, 3,456 k-points): 67 s on 4 vCPUs (Intel Xeon).", "Together these used 17 vCPU-minutes."]}}